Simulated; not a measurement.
{"formula": "Cs3Y2I9", "space_group": "P6_3/mmc", "property": "band gap under pressure", "method": {"name": "r²SCAN+rVV10, from cells of slightly less and more volume with the shape and atoms relaxed, at 0 K", "program": "dft", "known_error": "In our tests of r²SCAN on nine mostly stiff crystals without moments, the gap's dE/d ln V was on average 1.0 eV from the measured one and its dE/dP 7 meV per GPa, though a soft crystal's error per GPa can be many times that."}, "notes": ["The slopes leave out spin–orbit coupling, which can change them.", "The remaining notes are on the crystal's structure and ground state.", "The gap of a halide in r²SCAN+rVV10 is typically 25 to 35% too narrow, by our tests.", "With spin–orbit coupling a gap in r²SCAN+rVV10 is usually too narrow, so it needn't be nearer the real one than the gap without."], "caution": "Some of these results are doubtful; see the notes after them.", "values": {"gap_slope_with_pressure_meV_per_GPa": -207, "gap_slope_with_log_volume_eV": 2.56, "least_direct_gap_slope_with_log_volume_eV": 2.56, "hydrostatic_bulk_modulus_GPa": 12.4}, "structure": {"cell": {"a": 8.358, "c": 21.084}, "sites": [["Cs", "2b", 0, 0, 0.25], ["Cs", "4f", "1/3", "2/3", 0.0711], ["Y", "4f", "1/3", "2/3", 0.6549], ["I", "6h", 0.5006, 0.0012, 0.25], ["I", "12k", 0.1614, 0.3228, 0.5831]], "relaxed_in": "r²SCAN+rVV10", "starting_structure": "a measured one from the Crystallography Open Database"}, "ground_state": {"method": "r²SCAN+rVV10", "program": "dft", "energy_above_hull_meV_per_atom": 1, "band_gap_eV": 2.88, "band_gap_with_spin_orbit_eV": 2.7, "magnetic_order": "none"}, "notes_on_the_results": {"notes": ["With 2% less and more volume (steps of 0.02 in ln V), and the shape and atoms relaxed, the pressure changes by +0.27 and −0.23 GPa, which is a bulk modulus of 12.4 GPa. Each 1% of volume changes a by 0.31% and c by 0.39%.", "The r²SCAN+rVV10 gap changes by −51 meV when squeezed and by +51 meV when stretched, so dE/d ln V is 2.56 eV and dE/dP is −206.7 meV per GPa.", "The gap stays direct, so the least direct gap has nearly the same slope.", "In this method a strain lowers the structure's energy, so it is mechanically unstable, and these results are for it with its symmetry kept.", "The remaining notes are on the crystal's structure and ground state.", "The ground state's band edges weren't searched for again with spin–orbit coupling, so its gap with that may be too wide."]}, "run_times": {"this_property": ["r²SCAN+rVV10 relaxation in a fixed cell, 5 runs (28 atoms, 50 k-points): from 28 s (4 steps) to 73 s (5 steps) on 16 vCPUs, summing to 4.0 min.", "r²SCAN+rVV10 single point with band energies, 3 runs (28 atoms, 18 k-points, bands at 12 k-points): 16 to 34 s each on 16 vCPUs, summing to 82 s.", "Together these used 86 vCPU-minutes."]}}